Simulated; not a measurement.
{"formula": "PtSnS4", "space_group": "P2/m", "property": "spin–orbit splittings at the band edges", "method": {"name": "r²SCAN with spin–orbit coupling", "program": "dft", "known_error": "In our tests on 11 semiconductors with no atom heavier than tellurium, r²SCAN's split-off energies were typically 5% under the measured ones (in Carrier and Wei, arXiv:cond-mat/0403409), while its gaps are usually too narrow, and its spin splittings have had only one test against measurement (Sakano et al., arXiv:1205.3005)."}, "notes": ["The bands, and so the gap, were made self-consistent with spin–orbit coupling, with no atom moved.", "The crystal has an inversion, which with time reversal keeps every level twofold, so no band's spins are split.", "Coordinates of k are in the reciprocal axes of the conventional cell.", "The remaining notes are on the crystal's structure and ground state.", "The gap in r²SCAN+rVV10 is typically 20 to 30% too narrow, by our tests."], "caution": "The crystal's structure or ground state is in some doubt; see the notes after the results.", "structure": {"cell": {"a": 6.223, "b": 3.61, "c": 5.586, "beta": 90.84}, "sites": [["Pt", "1a", 0, 0, 0], ["Sn", "1e", 0.5, 0.5, 0], ["S", "2m", 0.3162, 0, 0.2512], ["S", "2n", 0.1447, 0.5, 0.7693]], "relaxed_in": "r²SCAN+rVV10", "starting_structure": "a calculated one from the Open Quantum Materials Database"}, "values": {"r²SCAN_gap_without_the_coupling_eV": 1.24, "r²SCAN_gap_with_the_coupling_eV": 1.27, "valence_top_at": "near k = (0, 0.06, 0)", "conduction_bottom_at": "near k = (0.22, 0.26, −0.18)", "valence_spin_splitting_meV": 0, "valence_spin_splitting_coefficient_α_eV_Å": 0, "conduction_spin_splitting_meV": 0, "conduction_spin_splitting_coefficient_α_eV_Å": 0}, "ground_state": {"method": "r²SCAN+rVV10", "program": "dft", "energy_above_hull_meV_per_atom": 7, "magnetic_order": "none"}, "notes_on_the_results": {"notes": ["Without the coupling, neither edge is a threefold level that lies clear of the other bands, so no split-off energy is given.", "The remaining notes are on the crystal's structure and ground state.", "The crystal's relaxation moved far from the starting structure."]}, "run_times": {"this_property": ["r²SCAN single point, 2 runs (6 atoms): 6 s (72 k-points) and 11 s (288 k-points) on 4 vCPUs (AMD EPYC).", "r²SCAN single point with band energies, 2 runs (6 atoms, 72 k-points): 5 s (bands at 21 k-points) and 14 s (bands at 154 k-points) on 4 vCPUs (AMD EPYC).", "r²SCAN+SOC single point with band energies (6 atoms, 72 k-points, with a search for the band edges over many further k-points): 8 s on 16 vCPUs (AMD EPYC).", "Together these used 4.5 vCPU-minutes."]}}